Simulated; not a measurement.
{"series": "Hf0.5Zr0.5O2, in a cell of 32 formula units, as a film at +3% strain", "what_changes": "the film's plane", "about": "These values are gathered from the members' own records, and the series may have further members that aren't given here. A pair of members is compared in the methods that have both. The methods disagree on it if two put it in opposite orders, each by more than any stated margin, and it's otherwise too close to tell if one is within that margin. Signs are counted likewise. A percentage is null where the mean size is within the margin. Agreement between methods doesn't show that they're right.", "quantities": [{"quantity": "the monoclinic (P2₁/c) phase's energy over that of the polar phase in the film's named orientation, in meV per formula unit"}, {"quantity": "the best-oriented polar phase's energy over that of the polar phase in the film's named orientation, in meV per formula unit"}, {"quantity": "the polar phase's gap, in eV", "methods_and_checks": ["DFT, from structures that the learned potential PET-MAD proposed. Each semilocal functional has its own relaxations, and any other method is a single point on those of r²SCAN+rVV10. A film is a bulk cell, strained from its own composition's stress-free polar phase. The gap counts a defect's level. The nearest checks against measurements follow. The HSE06 gap, against a film of Hf0.5Zr0.5O2: 6% too high on 1 value (mark 10%). This met our marks."], "agreement": {"margin": 0.03, "all methods": {"on_each_pair's_order": {"agree": 4, "disagree": 0, "too_close_to_tell": 2}}}}, {"quantity": "the barrier to uniform reversal by the tetragonal structure, in meV per formula unit"}, {"quantity": "the barrier to uniform reversal across the cation planes, in meV per formula unit"}, {"quantity": "the barrier on the lowest free path found, in meV per formula unit"}, {"quantity": "the polarisation that reverses by the tetragonal structure, in μC/cm²", "methods_and_checks": ["DFT, from structures that the learned potential PET-MAD proposed. Each semilocal functional has its own relaxations, and any other method is a single point on those of r²SCAN+rVV10. A film is a bulk cell, strained from its own composition's stress-free polar phase. The nearest checks against measurements follow, for r²SCAN+rVV10. The polarisation by the tetragonal route, against spontaneous ones inferred from Y-doped HfO2 films: 12% off on 3 values (mark 20%). This met our marks. That polarisation, against √3 times the remanent one of (111) HfO2 films with Ce, Y or Zr: 2.1 times as large on 5 values (mark 20%); the changes are 46% off; 2 of 2 go the right way. This missed our marks. A remanent value counts only the part of a film that is polar and switches."], "agreement": {"margin": 0.3, "all methods": {"on_each_pair's_order": {"agree": 4, "disagree": 0, "too_close_to_tell": 2}}}}, {"quantity": "the polarisation that reverses across the cation planes, in μC/cm²", "methods_and_checks": ["DFT, from structures that the learned potential PET-MAD proposed. Each semilocal functional has its own relaxations, and any other method is a single point on those of r²SCAN+rVV10. A film is a bulk cell, strained from its own composition's stress-free polar phase. The nearest checks against measurements follow, for r²SCAN+rVV10. The polarisation by the tetragonal route, against spontaneous ones inferred from Y-doped HfO2 films: 12% off on 3 values (mark 20%). This met our marks. That polarisation, against √3 times the remanent one of (111) HfO2 films with Ce, Y or Zr: 2.1 times as large on 5 values (mark 20%); the changes are 46% off; 2 of 2 go the right way. This missed our marks. A remanent value counts only the part of a film that is polar and switches."], "agreement": {"margin": 0.3, "all methods": {"on_each_pair's_order": {"agree": 5, "disagree": 1}}}}]}